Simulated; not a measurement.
{"formula": "MgV4Sb2(PO4)6", "space_group": "C2", "property": "Mössbauer parameters", "of": {"nucleus": "121Sb"}, "method": {"name": "r²SCAN", "program": "dft", "known_error": "In our tests its isomer shifts missed 16 measured ones by 0.5 mm/s on average, and its quadrupole couplings missed 83 measured ones of various elements, three of them Sb's, by 10% in the median."}, "notes": ["The parameters are for atoms at rest. Velocities are for the γ ray of 37.13 keV. They are calculated without the U, on the structure and in the magnetic order that r²SCAN+U gave. The coupling is eQVzz, for the ground level's tabulated quadrupole moment Q of −543 mb (Stone, IAEA, INDC(NDS)-0833, 2021).", "The hyperfine field rests on the calculated magnetic order, leaves out its orbital and dipolar parts, and isn't given as a value. At Sb in Pd₂MnSb it was 15% too large (Phys. Rev. C 13, OSTI 7362589).", "The isomer shift is against InSb, from the density at the nucleus by a straight line that is fitted to the measured shifts of 16 sites. In our tests that line put InSb itself at +0.47 mm/s, and not at zero. How well it ranks similar crystals hasn't been tested.", "Spin–orbit coupling is left out, which can move the gradients at and beside Sb. In our tests it moved some heavy elements' by next to nothing, and Bi's in Bi₂Se₃ by over half.", "The gradients are those of the magnetic state, whose order, uneven filling of the orbitals or slight distortion can give a site a gradient or an asymmetry that the structure's symmetry forbids.", "The remaining notes are on the crystal's structure and ground state.", "In our tests on oxides, the gap in r²SCAN with a U missed measured ones by 0.5 eV on average, and was about as often too wide as too narrow.", "r²SCAN+U can choose the wrong magnetic order, or give one to a crystal that really has none."], "caution": "The crystal's structure or ground state is in some doubt; see the notes after the results.", "values": {"sites": {"Sb": {"isomer_shift_mm_per_s": -10.08, "quadrupole_coupling_mm_per_s": 5.46, "Vzz_1e21_V_per_m2": -12.4, "asymmetry": 0.17, "Vzz_axis": "at 40° to its shortest bond (to O)", "contact_hyperfine_field_T": null}}}, "structure": {"cell": {"a": 15.161, "b": 8.733, "c": 8.775, "beta": 123.71}, "sites": [["Mg", "2a", 0, -0.0013, 0], ["V", "4c", 0.0987, 0.3992, 0.2993], ["V", "4c", 0.1051, 0.8894, 0.8133], ["Sb", "4c", 0.2282, 0.383, 0.7133], ["P", "2a", 0, 0.684, 0], ["P", "2b", 0, 0.5979, 0.5], ["P", "4c", 0.144, 0.2529, 0.0011], ["P", "4c", 0.1433, 0.0372, 0.4741], ["O", "4c", 0.0442, 0.3094, 0.8262], ["O", "4c", 0.0517, 0.9957, 0.2803], ["O", "4c", 0.0582, 0.5918, 0.1754], ["O", "4c", 0.0607, 0.6828, 0.6765], ["O", "4c", 0.082, 0.4821, 0.5014], ["O", "4c", 0.0826, 0.797, 0.0109], ["O", "4c", 0.1352, 0.986, 0.6272], ["O", "4c", 0.1376, 0.0748, 0.0143], ["O", "4c", 0.1544, 0.3128, 0.1738], ["O", "4c", 0.1581, 0.2185, 0.4902], ["O", "4c", 0.2403, 0.2999, 0.9989], ["O", "4c", 0.2457, 0.9742, 0.489]], "relaxed_in": "r²SCAN+U (U = 1 eV on V)", "starting_structure": "a calculated one from the Materials Project"}, "ground_state": {"method": "r²SCAN+U", "program": "dft", "energy_above_hull_meV_per_atom": 119, "magnetic_order": "antiferromagnetic"}, "notes_on_the_results": {"notes": ["At Sb the calculation gives a contact hyperfine field of size 3.6 T.", "By Löwdin's projections, Sb's valence shell holds 1.90 s and 1.54 p electrons, of which the p orbital along the axis of Vzz holds 0.57 electrons, and the two across it 0.48 each on average. These counts move charge from anions to cations, so they compare only between sites with like neighbours, and to about 0.03 electron. In our tests an imbalance of under 0.2 electron followed the gradient poorly. In a few test crystals an s electron was worth about −19 mm/s of shift, and a p electron +1.", "The remaining notes are on the crystal's structure and ground state.", "The electrons with a U may settle in several states, and this is the lowest that a search found in this cell.", "The ground state's band edges weren't searched for again with spin–orbit coupling, so its gap with that may be too wide."]}, "run_times": {"this_property": ["r²SCAN single point, 3 runs (74 atoms, spin-polarised): from 3.0 min (12 k-points) to 10 min (48 k-points) on 16 vCPUs (Intel Xeon), summing to 19 min.", "r²SCAN single point with electric field gradients (74 atoms, 48 k-points, spin-polarised): 6.9 min on 16 vCPUs (Intel Xeon).", "Together these used 7.0 vCPU-hours."]}}